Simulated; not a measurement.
{"material": "amorphous SiO₂/largely crystalline HfO₂ with an oxide layer of 50% W and 50% Zr", "family": "dipole layers between amorphous silica and largely crystalline hafnia", "design": {"dopant": "W", "codopant": "Zr", "share": 50}, "added_cations_1e14_per_cm2": {"W": 3.63, "Zr": 3.63}, "method": "Learned potentials made this structure. NEP89 quenched the two films, and PET-MAD relaxed them, and then, with every mass set to 25 u, melted the middle of the stack at 5000 K, held it at 3200 K for 4.5 ps, cooled it to 1400 K in 9 ps and then to 100 K, and relaxed it. r²SCAN at 500 eV (PAW, Γ point, dipole correction) then relaxed it for up to 12 steps, towards 0.12 eV/Å. Atoms tagged 0 stayed where the potentials put them, and those tagged 2 moved as one body. The undoped stacks' and crystalline oxides' values were calculated beforehand in the DFT code, with the same PAW files. A threshold shift is the vacuum step of a blank, which is the same stack with a layer of HfO₂, less this stack's.", "check_against_measurements": "This method missed its check: for six elements, differences between mean shifts were 0.32 V off, where 0.25 was allowed and predicting no change gives 0.44. That supports a large change's direction, and not its size. The other quantities are unchecked. No measured shift was compared for W. No measured shift was compared for Zr.", "limits": "There is no silicon channel, gate metal or fixed charge, and the layer was put at the interface by hand. The potentials have no explicit long-range electrostatics. PET-MAD's energies favour large dipoles more than r²SCAN's do, so it probably exaggerates differences between layers. The slab's free faces can set its gap. The melt's height is fixed by an assumed volume for each oxide, which the added thickness mostly repeats.", "note": "This is one small glass. Its step scatters from glass to glass by 0.6 to 1.2 V, depending on the layer, so only the mean of many is a prediction. A state's shares are as the DFT code divides it among the atoms, and another division would give other shares.", "zero_of_the_shifts": "The blank only adds HfO₂ to HfO₂, which should shift nothing, yet its vacuum step lies 0.26 ± 0.05 V from that of the stack with no layer, for an unknown cause. So the zero of these shifts is unsure by about that much, and those from the blank were mostly more negative than the measured ones. This layer's mean shift is negative from the blank and positive from the stack with no layer, so the calculation doesn't show which way it moves a threshold.", "threshold_shift_of_all_cells_V": {"mean": -0.053, "standard_error": 0.065, "cells": 128, "mean_from_the_stack_with_no_layer": 0.211}, "r2SCAN": {"vacuum_step_hafnia_less_silica_eV": -1.693, "slab_gap_eV": 2.589, "highest_filled_state_shares": {"O": 0.94, "Si": 0.01, "Hf": 0.03, "W": 0.02, "Zr": 0.0}, "lowest_empty_state_shares": {"O": 0.38, "Si": 0.0, "Hf": 0.05, "W": 0.55, "Zr": 0.01}, "threshold_shift_V": -0.202, "largest_force_left_eV_per_angstrom": 0.065, "dopants": {"W": {"effective_coordination_number": 5.34, "oxygen_bond_angstrom": 1.882, "share_of_its_oxygens_on_Si": 0.17, "share_of_its_oxygens_on_Hf": 0.57}, "Zr": {"effective_coordination_number": 5.24, "oxygen_bond_angstrom": 2.069, "share_of_its_oxygens_on_Si": 0.39, "share_of_its_oxygens_on_Hf": 0.33}}, "Si_O_Si_bridges": 42, "oxygens_on_one_Si": 12, "O_O_bonds": 0}, "structure_from_the_learned_potentials": {"cell_angstrom": [10.5, 10.5, 30.0], "elements": "O O O O Si Si O Si Si Si Si O O Si O O O O Si O O O Si O O O Si Si O Si Si Si Si O O O O Si O O O Si O Si O O O O Si O O O O O O Si Si O Si O O O O O Si O O O O Si O O Hf O O O O O O O O O O O O O O Hf O Hf O Hf O O Hf O O O O O Hf Hf O Hf O O O O O Hf O Hf Hf Hf O Hf O Hf O Hf O O O O O O Hf Hf Hf O Hf O O O Hf Hf Hf O O O O Hf Hf O O O W O W O O W O Zr Zr O O O O O O Zr O O Zr O O O O W O O", "tags": "1110011010111111010010010010010001010111011110111000001101001110101001011121111211222112221122121211212122222221122212121212111222121121211211121111111111111111111111111111", "positions_angstrom": [[1.141, 5.381, 11.244], [0.721, 0.706, 12.428], [9.802, 7.886, 11.671], [1.158, 9.436, 7.308], [10.282, 9.322, 8.114], [5.798, 7.198, 12.566], [4.001, 0.238, 14.817], [3.871, 9.848, 6.622], [0.616, 5.076, 15.244], [7.702, 5.45, 6.573], [3.611, 0.305, 9.5], [3.635, 7.148, 10.251], [0.79, 7.089, 9.54], [8.637, 8.102, 12.774], [5.424, 8.978, 15.91], [5.825, 6.349, 13.963], [6.388, 6.367, 6.374], [1.833, 3.056, 11.766], [8.786, 3.986, 8.966], [4.925, 8.612, 6.452], [10.26, 4.589, 9.188], [4.45, 1.598, 8.943], [5.206, 7.167, 7.135], [9.914, 3.52, 12.298], [5.641, 7.363, 8.7], [8.546, 9.056, 5.534], [3.491, 8.428, 11.239], [4.771, 2.083, 7.43], [7.656, 3.997, 5.839], [1.015, 5.493, 9.637], [1.164, 9.407, 5.696], [3.706, 4.853, 8.03], [9.131, 0.048, 5.937], [4.794, 4.938, 9.235], [3.899, 6.18, 7.095], [8.125, 3.562, 10.39], [9.299, 10.493, 7.567], [8.332, 3.281, 12.001], [6.391, 10.472, 13.804], [4.384, 8.037, 12.556], [9.624, 7.906, 7.653], [1.985, 1.453, 11.754], [1.888, 8.607, 11.458], [7.825, 0.575, 13.409], [4.183, 9.779, 10.635], [0.422, 7.996, 5.288], [2.308, 0.946, 10.243], [5.844, 6.227, 11.253], [5.038, 6.408, 9.874], [3.931, 3.467, 7.198], [6.352, 2.299, 7.298], [4.395, 0.877, 6.387], [0.125, 0.099, 5.23], [2.744, 9.601, 5.437], [8.71, 6.934, 13.862], [0.864, 4.218, 12.311], [9.46, 7.758, 6.018], [7.908, 1.672, 12.236], [7.792, 2.586, 6.644], [8.871, 6.288, 5.798], [3.658, 3.621, 14.14], [7.557, 4.197, 13.048], [7.083, 8.155, 12.31], [8.246, 1.367, 5.655], [5.527, 10.435, 15.192], [8.867, 2.793, 7.856], [6.198, 1.115, 16.086], [2.251, 5.004, 8.729], [7.91, 5.144, 8.179], [0.509, 8.241, 10.65], [3.472, 9.816, 8.21], [0.003, 9.467, 9.705], [1.943, 2.479, 19.623], [0.596, 8.436, 18.038], [1.508, 9.498, 24.767], [5.754, 6.116, 20.255], [3.274, 0.863, 19.184], [0.954, 4.166, 18.965], [3.271, 7.013, 18.694], [6.751, 6.0, 24.77], [0.793, 0.856, 19.052], [1.672, 4.464, 16.288], [1.823, 7.748, 22.95], [9.566, 9.503, 24.717], [9.562, 6.007, 24.724], [0.407, 9.376, 20.57], [0.396, 2.563, 20.931], [5.603, 0.75, 24.338], [4.353, 4.257, 22.757], [8.195, 6.003, 23.248], [5.675, 9.503, 20.989], [4.408, 7.685, 20.546], [4.353, 0.75, 22.752], [7.079, 4.252, 22.954], [7.194, 5.9, 18.578], [7.078, 0.751, 22.954], [0.431, 6.303, 20.307], [4.309, 6.01, 24.715], [8.572, 5.978, 21.201], [3.225, 1.296, 12.813], [5.607, 4.252, 24.342], [4.626, 0.758, 20.666], [7.077, 7.752, 22.956], [2.468, 5.235, 17.976], [1.826, 0.75, 22.95], [9.605, 0.751, 22.764], [9.565, 2.501, 24.719], [6.752, 9.502, 24.77], [1.824, 4.254, 22.944], [2.941, 9.499, 23.234], [4.31, 9.502, 24.707], [9.905, 0.696, 20.639], [1.951, 9.696, 19.14], [0.36, 0.75, 24.345], [9.604, 4.254, 22.765], [5.603, 7.751, 24.342], [7.453, 9.756, 17.484], [0.361, 4.25, 24.345], [7.885, 5.505, 16.838], [0.358, 7.748, 24.348], [3.767, 2.171, 16.343], [1.507, 5.996, 24.768], [8.417, 9.613, 21.041], [1.508, 2.503, 24.761], [3.424, 3.918, 19.152], [3.244, 2.459, 21.186], [4.666, 4.429, 20.651], [2.944, 6.001, 23.236], [8.193, 9.502, 23.246], [4.31, 2.502, 24.706], [10.054, 4.549, 20.62], [6.752, 2.501, 24.765], [6.125, 0.977, 19.231], [5.694, 6.674, 17.408], [8.195, 2.501, 23.244], [9.61, 7.709, 20.647], [2.942, 2.503, 23.232], [5.856, 2.66, 20.891], [8.329, 2.273, 21.109], [9.606, 7.748, 22.764], [8.084, 7.669, 19.224], [4.435, 5.25, 15.065], [7.051, 9.512, 19.427], [4.352, 7.75, 22.754], [0.582, 6.629, 15.832], [9.657, 4.431, 15.141], [3.163, 1.921, 14.635], [8.606, 0.999, 19.072], [0.013, 8.362, 16.305], [3.106, 9.375, 20.866], [6.023, 3.948, 18.848], [7.312, 2.549, 19.579], [3.086, 9.245, 17.438], [0.072, 0.256, 14.269], [8.306, 0.786, 16.852], [7.532, 2.564, 17.606], [1.417, 1.755, 14.881], [0.72, 8.949, 14.628], [10.147, 10.389, 16.377], [8.424, 4.161, 19.423], [8.855, 8.039, 16.279], [5.559, 3.023, 16.954], [4.174, 4.611, 16.926], [8.838, 9.742, 13.19], [7.903, 5.294, 14.785], [3.502, 6.889, 15.933], [5.244, 8.622, 18.82], [6.1, 4.11, 15.388], [3.353, 5.972, 21.164], [4.403, 7.992, 17.137], [1.242, 4.918, 13.733], [8.651, 1.161, 14.703]]}, "structure_after_r2SCAN": {"cell_angstrom": [10.5, 10.5, 30.0], "elements": "O O O O Si Si O Si Si Si Si O O Si O O O O Si O O O Si O O O Si Si O Si Si Si Si O O O O Si O O O Si O Si O O O O Si O O O O O O Si Si O Si O O O O O Si O O O O Si O O Hf O O O O O O O O O O O O O O Hf O Hf O Hf O O Hf O O O O O Hf Hf O Hf O O O O O Hf O Hf Hf Hf O Hf O Hf O Hf O O O O O O Hf Hf Hf O Hf O O O Hf Hf Hf O O O O Hf Hf O O O W O W O O W O Zr Zr O O O O O O Zr O O Zr O O O O W O O", "tags": "1110011010111111010010010010010001010111011110111000001101001110101001011121111211222112221122121211212122222221122212121212111222121121211211121111111111111111111111111111", "positions_angstrom": [[1.209, 5.406, 11.196], [0.842, 0.798, 12.424], [9.928, 7.822, 11.625], [1.158, 9.436, 7.308], [10.282, 9.322, 8.114], [5.943, 7.182, 12.53], [4.298, 0.182, 14.777], [3.871, 9.848, 6.622], [0.966, 5.055, 15.166], [7.702, 5.45, 6.573], [3.667, 0.279, 9.497], [3.692, 7.107, 10.299], [0.871, 7.122, 9.484], [8.805, 8.065, 12.752], [5.81, 8.894, 15.806], [6.002, 6.3, 13.9], [6.388, 6.367, 6.374], [2.082, 3.08, 11.687], [8.786, 3.986, 8.966], [4.925, 8.612, 6.452], [10.251, 4.632, 9.168], [4.45, 1.598, 8.943], [5.206, 7.167, 7.135], [10.138, 3.495, 12.226], [5.641, 7.363, 8.7], [8.546, 9.056, 5.534], [3.597, 8.421, 11.243], [4.771, 2.083, 7.43], [7.656, 3.997, 5.839], [1.018, 5.522, 9.601], [1.164, 9.407, 5.696], [3.706, 4.853, 8.03], [9.131, 0.048, 5.937], [4.808, 4.927, 9.226], [3.899, 6.18, 7.095], [8.203, 3.545, 10.407], [9.299, 10.493, 7.567], [8.555, 3.24, 11.978], [6.656, 10.472, 13.746], [4.539, 8.04, 12.536], [9.624, 7.906, 7.653], [2.139, 1.472, 11.744], [1.987, 8.631, 11.43], [8.106, 0.539, 13.368], [4.29, 9.756, 10.607], [0.422, 7.996, 5.288], [2.37, 0.892, 10.254], [5.96, 6.226, 11.208], [5.084, 6.386, 9.87], [3.931, 3.467, 7.198], [6.352, 2.299, 7.298], [4.395, 0.877, 6.387], [0.125, 0.099, 5.23], [2.744, 9.601, 5.437], [8.914, 6.928, 13.869], [1.08, 4.209, 12.241], [9.46, 7.758, 6.018], [8.183, 1.633, 12.202], [7.792, 2.586, 6.644], [8.871, 6.288, 5.798], [3.937, 3.524, 14.085], [7.815, 4.147, 13.056], [7.248, 8.119, 12.302], [8.246, 1.367, 5.655], [5.828, 10.38, 15.144], [8.867, 2.793, 7.856], [6.499, 1.031, 16.072], [2.251, 5.004, 8.729], [7.91, 5.144, 8.179], [0.612, 8.256, 10.613], [3.472, 9.816, 8.21], [0.04, 9.478, 9.702], [2.424, 2.364, 19.538], [1.042, 8.366, 17.966], [2.042, 9.385, 24.686], [6.224, 6.023, 20.196], [3.753, 0.759, 19.105], [1.36, 3.998, 18.844], [3.705, 6.953, 18.65], [7.285, 5.886, 24.689], [1.264, 0.735, 18.971], [2.068, 4.473, 16.191], [2.357, 7.634, 22.87], [10.1, 9.389, 24.637], [10.096, 5.894, 24.644], [0.916, 9.259, 20.502], [0.92, 2.444, 20.869], [6.137, 0.637, 24.258], [4.887, 4.144, 22.676], [8.729, 5.89, 23.167], [6.189, 9.358, 20.95], [4.887, 7.574, 20.475], [4.887, 0.637, 22.671], [7.613, 4.139, 22.874], [7.634, 5.8, 18.535], [7.612, 0.638, 22.873], [0.916, 6.165, 20.122], [4.843, 5.897, 24.634], [9.104, 5.868, 21.118], [3.36, 1.231, 12.808], [6.141, 4.138, 24.261], [5.091, 0.594, 20.593], [7.611, 7.638, 22.876], [2.846, 5.184, 17.93], [2.36, 0.637, 22.869], [10.139, 0.638, 22.683], [10.099, 2.388, 24.638], [7.286, 9.388, 24.689], [2.358, 4.14, 22.864], [3.475, 9.386, 23.153], [4.844, 9.389, 24.626], [10.391, 0.587, 20.546], [2.434, 9.593, 19.065], [0.894, 0.636, 24.264], [10.138, 4.14, 22.684], [6.137, 7.638, 24.262], [7.837, 9.65, 17.422], [0.895, 4.137, 24.265], [8.243, 5.356, 16.792], [0.892, 7.635, 24.268], [4.078, 2.126, 16.325], [2.041, 5.883, 24.688], [8.935, 9.503, 20.95], [2.042, 2.39, 24.68], [3.824, 3.867, 19.104], [3.767, 2.356, 21.092], [5.115, 4.312, 20.57], [3.478, 5.888, 23.156], [8.727, 9.388, 23.165], [4.844, 2.389, 24.625], [10.524, 4.406, 20.511], [7.286, 2.388, 24.685], [6.599, 0.851, 19.219], [6.12, 6.612, 17.37], [8.729, 2.388, 23.164], [10.127, 7.591, 20.546], [3.476, 2.39, 23.151], [6.376, 2.57, 20.85], [8.871, 2.196, 21.028], [10.14, 7.635, 22.683], [8.565, 7.554, 19.158], [4.705, 5.148, 15.011], [7.522, 9.38, 19.369], [4.886, 7.636, 22.673], [0.965, 6.608, 15.717], [9.999, 4.422, 15.083], [3.435, 1.848, 14.629], [9.057, 0.922, 18.996], [0.385, 8.309, 16.257], [3.62, 9.308, 20.806], [6.432, 3.856, 18.814], [7.763, 2.45, 19.537], [3.536, 9.189, 17.353], [0.352, 0.218, 14.252], [8.628, 0.713, 16.804], [7.888, 2.485, 17.555], [1.694, 1.681, 14.947], [1.025, 8.92, 14.556], [10.458, 10.305, 16.345], [8.86, 4.063, 19.349], [9.244, 7.908, 16.32], [5.904, 2.964, 16.915], [4.539, 4.56, 16.904], [9.074, 9.683, 13.174], [8.212, 5.235, 14.751], [3.865, 6.82, 15.924], [5.665, 8.567, 18.764], [6.399, 4.051, 15.337], [3.832, 5.863, 21.09], [4.83, 7.91, 17.074], [1.549, 4.879, 13.648], [8.936, 1.119, 14.666]]}, "run_times": ["melt and quench of 2 cells with the learned potential PET-MAD, 64 runs (172 atoms): 2,809 to 6,011 s each on 4 vCPUs (AMD EPYC, Intel Xeon).", "r²SCAN relaxation, 128 runs (172 atoms): 131 to 934 s each on 16 vCPUs (AMD EPYC, Intel Xeon).", "HSE06 single point, 4 runs (172 atoms): 763 to 1,164 s each on 16 vCPUs (Intel Xeon)."]}